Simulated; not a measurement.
{"formula": "CrRh6Al", "space_group": "P4/mmm", "property": "altermagnetism and spin splitting", "method": {"name": "r²SCAN", "program": "dft", "known_error": "Its classing of a given order agreed with a second analysis for all 137 antiferromagnets in our tests, so it is as sure as the calculated order and structure."}, "notes": ["In the calculated order, spins are opposed in all of the Cr–Cr pairs at 3.79 Å and in none at 5.35 Å. The real crystal's pattern can be another.", "The remaining notes are on the crystal's structure and ground state.", "r²SCAN puts the magnetic metals Cr, Fe and Co too low in energy beside many of their compounds, so one that has been made can seem unstable, most of all where that element is among its competing phases.", "r²SCAN can give a metal moments that are too large, or that the real one lacks, and can choose the wrong order."], "structure": {"cell": {"a": 5.351, "c": 3.789}, "sites": [["Cr", "1a", 0, 0, 0], ["Rh", "2f", 0, 0.5, 0], ["Rh", "4k", 0.2472, 0.2472, 0.5], ["Al", "1c", 0.5, 0.5, 0]], "relaxed_in": "r²SCAN", "starting_structure": "a calculated one from the Alexandria database"}, "values": {"is_altermagnet": false, "largest_spin_moment_within_a_sphere_μB": 2.45}, "ground_state": {"method": "r²SCAN", "program": "dft", "energy_above_hull_meV_per_atom": 44, "magnetic_order": "antiferromagnetic"}, "notes_on_the_results": {"notes": ["It isn't an altermagnet, since a translation takes one spin's atoms to the other's, which makes the two spins' bands the same at every k-point. None of the orders that were searched is one."]}}